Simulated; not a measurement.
{"formula": "SnCl2", "space_group": "Pnma", "property": "the band gap as a Kohn–Sham gap plus an explicit derivative discontinuity", "method": {"name": "the GLLB-SC potential, starting from the crystal as relaxed in r²SCAN+rVV10", "program": "GPAW 26.7.0", "run_in": "GLLB-SC", "in_general": "Kuisma and colleagues' potential (2010) models exact exchange, and jumps when an electron is added. It runs self-consistently on the ground state's structure, in any antiferromagnetic order, without spin–orbit coupling. Against measured gaps (Tran and Blaha's list, 2017), at measured cells, ours err by 0.35 eV without bias for 29 common s–p semiconductors. They average 0.8 eV too high for 19 wide-gap insulators, and 0.9 too low for four copper(I) compounds. GPAW gives the levels and the discontinuity, and our own scripts find the band edges. Any check in JDFTx uses pseudopotentials from an atomic solver of our own, since it can't read GPAW's files."}, "values": {"band_gap_in_GLLB-SC_in_eV": 4.87, "excess_of_the_least_direct_gap_over_the_band_gap_in_GLLB-SC_in_eV": 0.24}, "structure": {"cell": {"a": 7.828, "b": 4.315, "c": 9.305}, "sites": [["Sn", "4c", 0.2306, 0.25, 0.0708], ["Cl", "4c", 0.0226, 0.25, 0.848], ["Cl", "4c", 0.143, 0.25, 0.4222]], "relaxed_in": "r²SCAN+rVV10", "starting_structure": "a measured one from the Crystallography Open Database"}, "notes_on_the_results": {"notes": ["Band gap in GLLB-SC, by GPAW, on the structure that r²SCAN+rVV10 gave: 4.87 eV, indirect, from a point near k = (0, 0.34, 0) to the zone-boundary point k = (0.5, 0, 0.5). The least direct gap is 5.11 eV, at a point near k = (0.41, 0, 0.26). Here k is in the reciprocal axes of the conventional cell.", "The Kohn–Sham levels lie 3.47 eV apart, and the derivative discontinuity raises the empty ones by 1.40 eV.", "Band gap in r²SCAN+rVV10 itself, by our DFT code in the ground state: 3.37 eV, indirect, from a point near k = (0, 0.33, 0) to the zone-boundary point k = (0.5, 0, 0.5)."]}, "run_times": {"this_calculation": ["GPAW, GLLB-SC ground state and band-edge search (12 atoms, 36 k-points): 3.8 min on 16 vCPUs (Intel Xeon)."]}}